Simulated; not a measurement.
{"formula": "Co3ZnIn2", "space_group": "P4/mmm", "property": "magnetocrystalline anisotropy and orbital moments", "method": {"name": "r²SCAN with spin–orbit coupling, in the projected form, by second variation, summed by tetrahedra", "program": "dft", "known_error": "On 20 ferromagnetic metals in our tests, given their measured structures and orders, it had the measured easy direction for 16 and the anisotropy constant within a factor of two for 10, but another order can reverse its sign. r²SCAN has no unique form for spins that can tilt. On 60 random magnets with small cells, in the DFT code but with smearing, older PAW data and coarser k-meshes, the spin–orbit part in its multicollinear form, which we trust less, differed from the projected form's by a median of 21%, and had the other sign for 6. In the projected form, second variation came within 10% of self-consistent runs for 56 of the 58 of those that had both."}, "notes": ["The anisotropy is for 0 K, and includes the dipolar energy. We haven't tested the orbital moments against measurements.", "The remaining notes are on the crystal's structure and ground state.", "r²SCAN puts the magnetic metals Cr, Fe and Co too low in energy beside many of their compounds, so one that has been made can seem unstable, most of all where that element is among its competing phases.", "r²SCAN can give a metal moments that are too large, or that the real one lacks, and can choose the wrong order."], "caution": "The crystal's structure or ground state is in some doubt; see the notes after the results.", "values": {"anisotropy_constant_MJ_per_m3": 0.88, "anisotropy_energy_meV_per_magnetic_atom": 0.16, "easy_axis": "a", "hard_axis": "c", "direction_is_clear_of_the_k_point_error": true, "orbital_moments_μB": {"spins along a": {"Co1": 0.075, "Co2": 0.088}, "spins along b": {"Co1": 0.07, "Co2": 0.072}}}, "structure": {"cell": {"a": 3.087, "c": 8.976}, "sites": [["Co", "1a", 0, 0, 0], ["Co", "2g", 0, 0, 0.3512], ["Zn", "1d", 0.5, 0.5, 0.5], ["In", "2h", 0.5, 0.5, 0.1753]], "relaxed_in": "r²SCAN", "starting_structure": "a guess, made by putting other elements into a known structure and scaling its cell"}, "ground_state": {"method": "r²SCAN", "program": "dft", "energy_above_hull_meV_per_atom": 190, "magnetic_order": "antiferromagnetic"}, "notes_on_the_results": {"notes": ["In the calculated order, spins are opposed in all of the Co2–Co2 pairs at 2.67 Å and in half of the Co1–Co1 pairs at 3.09 Å. An element's sites are numbered as they come in the structure. The real crystal's pattern can be another.", "Spin–orbit coupling is added to the collinear state by second variation. In r²SCAN the spin moments within atomic spheres are Co1 ±1.16, Co2 ±1.52 μB.", "The easiest direction is a. Spins along b cost 0.156 meV per magnetic atom more, and along c, the hardest, 0.176. The barrier between the first two is K = 0.88 MJ/m³, to within about 0.01 from the k-points and how they are summed. The order has less symmetry than the crystal, and this is for the domain whose spins are reversed by the shortest step along b and kept by that along a.", "In meV per magnetic atom, the energy along b less that along a is made of +0.148 from spin–orbit coupling in second variation with smearing, −0.003 from removing the smearing and +0.011 from the dipolar fields between the atoms (without a sample's shape). Half the change in each element's spin–orbit energy is Co +0.142, Zn −0.008, In +0.010. That splits what two elements cause together equally between them, and would add up to the first part if second order were exact.", "Orbital moments are means over a site's atoms, projected on orthogonalised (Löwdin) atomic orbitals, in second variation, and positive where parallel to the atom's spin.", "The dipolar part is summed over the spin density of the run without spin–orbit coupling. It leaves out each atom's field on itself, taking an atom to be all the points that lie nearest to it. With touching spheres as the atoms, it would be +0.010 meV per magnetic atom, in place of +0.011.", "In its projected form, r²SCAN sees the spin density only along the direction that is being tested, so a tilt of the spins away from that direction has no exchange field.", "The finest k-mesh has 2,304 points. The directions' energies are summed on it by tetrahedra, which have no smearing but converge more slowly with the k-mesh. The density, the spin and orbital moments and the elements' shares have a Gaussian smearing of 0.1 eV. The PAW data and the cutoff, of 561 eV, are the defaults of the DFT code.", "The remaining notes are on the crystal's structure and ground state.", "In its magnetic order, a distortion strains the crystal by up to 1.9%, which is averaged out in the structure that is given."]}, "run_times": {"this_property": ["r²SCAN single point (12 atoms, 288 k-points, spin-polarised): 21 s on 8 vCPUs (Intel Xeon).", "NumPy and SciPy, dipolar sum over the spin density: 3 s on 8 vCPUs (Intel Xeon).", "r²SCAN single point with force-theorem magnetic anisotropy, continued from the converged state (12 atoms, 288 k-points, 2,304-point k-mesh for the non-self-consistent bands, spin-polarised): 2.9 min on 8 vCPUs (Intel Xeon).", "Together these used 26 vCPU-minutes."]}}